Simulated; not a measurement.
{"formula": "S", "space_group": "P3_221", "property": "Seebeck coefficient against doping and temperature", "of": {"carriers": "electrons"}, "method": {"name": "Boltzmann equation at a constant relaxation time, on r²SCAN's bands with spin–orbit coupling and without rVV10", "program": "The DFT code and BoltzTraP2 26.3.1", "known_error": "In our only tests with gaps over 1 eV in r²SCAN, on three oxides and TiCoSb, whose gaps reach 2.2 eV, it fell short of all 14 measured coefficients, typically by a third."}, "notes": ["BoltzTraP2 interpolated the bands from 204 k-points that symmetry leaves distinct, and misses further points near the edges by about 2 meV.", "Each mass is that of one parabolic band with as many electrons and the same conductivity or Seebeck coefficient.", "The values without an axis are for grains of all orientations side by side.", "While one sign of carrier conducts, the coefficient depends on how the relaxation time changes with energy, and not on its length. The second set of values has scattering in proportion to the density of states, which in doped crystals missed measurements by more, nearly always falling short, and sometimes had the wrong sign.", "The highest power factor is sought among the dopings of 10¹⁷ to 10²¹ per cm³ that give the coefficient the carriers' own sign, and leave the Fermi level within 0.5 eV of the gap.", "Doping only moves the Fermi level in the static crystal's bands, which is crude at 10²¹ per cm³. Phonon drag and polarons are left out, and whether the crystal can be so doped or so heated isn't calculated.", "The remaining notes are on the crystal's structure and ground state.", "Another structure of this formula, a measured one (COD 9011362) in space group Fddd, made of separate S₈ molecules, lies 22 meV per atom below the crystal.", "The gap in r²SCAN+rVV10 is typically 20 to 30% too narrow, by our tests."], "values": {"net_doping_per_cm3": [1e+18, 1e+19, 1e+20, 1e+21], "seebeck_coefficient_microvolt_per_K": {"300 K": [-578, -381, -194, -51], "600 K": [-665, -467, -271, -94], "900 K": [-712, -514, -317, -134]}, "seebeck_coefficient_with_scattering_by_density_of_states_microvolt_per_K": {"300 K": [-515, -318, -136, -52], "600 K": [-618, -420, -229, -81], "900 K": [-673, -475, -280, -103]}, "seebeck_coefficient_by_axis_microvolt_per_K": {"a": {"300 K": [-565, -367, -177, -19], "600 K": [-635, -436, -240, -55], "900 K": [-676, -478, -281, -98]}, "c": {"300 K": [-585, -388, -201, -60], "600 K": [-675, -477, -282, -104], "900 K": [-723, -524, -328, -142]}}, "conductivity_over_relaxation_time_1e18_per_ohm_m_s": {"300 K": [0.036, 0.36, 3.4, 23], "600 K": [0.028, 0.28, 2.7, 21], "900 K": [0.024, 0.24, 2.3, 20]}, "conductivity_over_relaxation_time_by_axis_1e18_per_ohm_m_s": {"a": {"300 K": [0.017, 0.17, 1.6, 7.3], "600 K": [0.011, 0.11, 1.1, 6.1], "900 K": [0.0081, 0.081, 0.77, 5.2]}, "c": {"300 K": [0.074, 0.74, 7.1, 55], "600 K": [0.062, 0.62, 6.1, 52], "900 K": [0.056, 0.55, 5.5, 49]}}, "fermi_level_above_the_conduction_band_bottom_eV": {"300 K": [-0.11, -0.05, 0.02, 0.15], "600 K": [-0.28, -0.16, -0.04, 0.14], "900 K": [-0.48, -0.3, -0.11, 0.12]}, "conductivity_mass_in_electron_masses": {"300 K": [0.78, 0.78, 0.83, 1.2], "600 K": [1.0, 1.0, 1.0, 1.3], "900 K": [1.2, 1.2, 1.2, 1.4]}, "seebeck_mass_in_electron_masses": {"300 K": [1.9, 1.9, 2.0, 1.7], "600 K": [1.9, 1.9, 1.9, 1.7], "900 K": [1.8, 1.8, 1.8, 1.7]}, "highest_power_factor_over_relaxation_time_1e10_W_per_m_K2_s": {"300 K": 13, "600 K": 26, "900 K": 37}, "doping_at_that_power_factor_per_cm3": {"300 K": 2e+20, "600 K": 3e+20, "900 K": 6e+20}, "seebeck_coefficient_at_that_power_factor_microvolt_per_K": {"300 K": -152, "600 K": -172, "900 K": -170}, "gap_of_these_bands_eV": 2.12}, "structure": {"cell": {"a": 7.526, "c": 4.368}, "sites": [["S", "3a", 0.1132, 0, "2/3"], ["S", "6c", 0.234, 0.6888, 0.0953]], "relaxed_in": "r²SCAN+rVV10", "starting_structure": "a calculated one from the Materials Project"}, "ground_state": {"method": "r²SCAN+rVV10", "program": "dft", "energy_above_hull_meV_per_atom": 22, "magnetic_order": "none"}, "notes_on_the_results": {"notes": ["The bands have a gap of 2.12 eV, against a gap of 2.15 eV without spin–orbit coupling.", "Within 0.3 eV of their bottom, the conduction bands have minima at L (3 valleys), at H (2 valleys, in one spin–orbit branch, 0.24 eV higher) and at a point near k = (0.07, 0.02, 0.5) (one valley, in one spin–orbit branch, 0.30 eV higher). Here k is in the reciprocal axes of the conventional cell. Valleys with a barrier of under 15 meV between them count as one. Where the coupling parts the spins, a valley that is named for a point may lie beside it."]}, "run_times": {"this_property": ["r²SCAN single point, 2 runs (9 atoms): 9 s (45 k-points) and 10 s (243 k-points) on 4 vCPUs (Intel Xeon).", "r²SCAN single point with band energies, 3 runs (9 atoms, 45 k-points): from 10 s (bands at 18 k-points) to 13 s (bands at 51 k-points) on 4 vCPUs (Intel Xeon), summing to 34 s.", "r²SCAN+SOC single point with band energies, 3 runs (9 atoms, 45 k-points): from 14 s (bands at 31 k-points) to 42 s (bands at 125 k-points) on 16 vCPUs (Intel Xeon), summing to 74 s.", "BoltzTraP2, band interpolation and Boltzmann transport (9 atoms, 26 bands, 204 irreducible k-points): 9 s on 4 vCPUs (AMD EPYC).", "BoltzTraP2, band interpolation and search for valleys (9 atoms, 26 bands, 204 irreducible k-points): 4 s on 4 vCPUs (AMD EPYC).", "Together these used 24 vCPU-minutes."]}}